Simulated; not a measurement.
{"formula": "Ti2O3F", "space_group": "Pnnm", "property": "orbital make-up of the electronic states", "method": {"name": "r²SCAN+U (U = 1.4 eV on Ti), with Löwdin's projections of the states", "program": "our DFT code", "known_error": "In our tests on eleven compounds of Cr to Ni, VASP's U, which acts on other orbitals than our DFT code's, gave the d states 1 to 9 points more of the valence edge, in one made the lowest empty state another band's, and moved the d states' centre up by up to 0.4 eV and the anion's p down by up to 0.6 in the five where those were compared, while another choice of orbitals often changes a share by 10 to 60% of itself."}, "notes": ["Our DFT code projects the states on free atoms' orbitals, made orthogonal by Löwdin's method, and our own script averages over energy, so counts and shares are approximate.", "A shell's centre is the mean energy of the middle 80% of its filled states, over all its element's atoms, and its marks are the means around their 10% and 90% points. Its count includes its share of the bonds, so a formally empty shell has one too.", "What a shell has below the lowest energy that is counted, as in the 2s bands of N, O and F, is left out, so its count can be short.", "Energies are from the valence-band top, and states are counted down to −12 eV. A shell may have gaps between its marks, so its centre is a mean and needn't be a level. Weight in a distant band can pull a mark far out, and the centre too.", "The U lowers the filled states of the shell that it acts on and raises the empty ones, so these figures depend on its size.", "The shares of the highest filled and the lowest empty state are means over any states that are degenerate with them. Those within 0.3 eV can differ, since a flatter band nearby can outweigh that state.", "The rest of the states lies in shells that aren't named, such as most elements' outer s, or in no orbital, as between the atoms. Most metals' empty p shells aren't projected on, so their neighbours' counts and shares take in part of that weight.", "The remaining notes are on the crystal's structure and ground state.", "r²SCAN+U can choose the wrong magnetic order, or give one to a crystal that really has none."], "caution": "The crystal's structure or ground state is in some doubt; see the notes after the results.", "values": {"filled_shells": {"Ti 3d": {"electrons_per_atom": 2.0, "centre_eV": -4.85, "lower_mark_eV": -7.2, "upper_mark_eV": -0.4}, "O 2p": {"electrons_per_atom": 4.9, "centre_eV": -5.04, "lower_mark_eV": -6.9, "upper_mark_eV": -3.3}, "F 2p": {"electrons_per_atom": 5.6, "centre_eV": -6.13, "lower_mark_eV": -7.7, "upper_mark_eV": -4.2}}, "shares_within_0.3_eV_of_the_valence_band_top_percent": {"Ti 3d": 84, "O 2p": 14, "the rest": 2}, "shares_within_0.3_eV_of_the_conduction_band_bottom_percent": {"Ti 3d": 93, "O 2p": 5, "F 2p": 1, "the rest": 1}, "shares_of_the_highest_filled_state_percent": {"Ti 3d": 83, "O 2p": 15, "the rest": 1}, "shares_of_the_lowest_empty_state_percent": {"Ti 3d": 95, "O 2p": 4, "the rest": 1}}, "structure": {"cell": {"a": 4.742, "b": 9.047, "c": 2.959}, "sites": [["Ti", "4g", 0.3378, 0.3688, 0], ["O", "2a", 0, 0, 0], ["O", "4g", 0.3516, 0.7604, 0], ["F", "2c", 0, 0.5, 0]], "relaxed_in": "r²SCAN+U (U = 1.4 eV on Ti)", "starting_structure": "a calculated one from the Alexandria database"}, "ground_state": {"method": "r²SCAN+U", "program": "our DFT code", "energy_above_hull_meV_per_atom": 22, "magnetic_order": "antiferromagnetic"}, "notes_on_the_results": {"notes": ["The remaining notes are on the crystal's structure and ground state.", "Where a spin is spread over several atoms, as here, the gap in r²SCAN+U was mostly from a tenth to nearly all of HSE06's in our tests."]}, "run_times": {"this_property": ["Our DFT code, r²SCAN+U single point with density of states (24 atoms, 120 k-points, 720-point k-mesh for the density of states, spin-polarised): 2.1 min on 16 vCPUs (Intel Xeon)."]}}